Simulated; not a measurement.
{"formula": "Li2S", "space_group": "Fm-3m", "property": "relaxed structure and ground state", "method": {"name": "r²SCAN+D3", "program": "dft", "in_general": "The crystal is relaxed with density functional theory in a plane-wave PAW code, using r²SCAN+D3, with spin. That is r²SCAN, a meta-GGA functional, with the D3(BJ) correction for dispersion forces. DFT starts from a learned potential's guess (PET-MAD or PET-OMat) where that lies near the starting structure, and from the starting structure too where the guess goes far. A few collinear magnetic orders are tried wherever a moment survives, and the relaxation keeps the starting symmetry unless such an order lowers it. All this is at 0 K, for perfectly ordered crystals, without zero-point energy, spin–orbit coupling or a Hubbard U. D3 adds an attraction between pairs of atoms, whose strength goes by their elements and their numbers of neighbours. It is used with Becke–Johnson damping and without its three-body term. D4 has one, but its pair terms differ too, since they depend on charges and have other fitted numbers. In the binding between layers, chains or molecules, that difference outweighed the triples in about half of 38 crystals that we compared. For some elements the pairs' strength can change abruptly with the number of neighbours, which put steps of up to 75 meV per atom in the energies of their measured crystals as we scaled the cells. Such steps turned up with Cr, Mn, Fe, Co, Ni, Ge, Mo, Tc, Ru, Pd, In, Sn, W, Re, Tl and Pb, though seldom with some of them."}, "values": {"volume_Å3_per_atom": 14.88, "density_g_per_cm3": 1.71, "formation_energy_eV_per_atom": -1.55, "band_gap_eV": 3.85, "least_direct_gap_eV": 5.13, "magnetic_order": "none"}, "structure": {"cell": {"a": 5.631}, "sites": [["Li", "8c", 0.25, 0.25, 0.25], ["S", "4a", 0, 0, 0]], "relaxed_in": "r²SCAN+D3", "starting_structure": "a measured one from the Crystallography Open Database", "before_relaxation": {"space_group": "Fm-3m", "cell": {"a": 5.723}, "sites": [["Li", "8c", 0.25, 0.25, 0.25], ["S", "4a", 0, 0, 0]]}}, "measured": ["Measured at an unlisted temperature: a = 5.723 Å (Solid State Ionics, Proc. Symp. A2 Int. Conf. Adv. Mater. 1991, 325, 1992; COD 1539542). The relaxed volume is 4.8% smaller."], "notes_on_the_results": {"notes": ["Relaxed Li₂S: space group Fm-3m, 3 atoms in the primitive cell, 14.88 Å³ per atom, 1.71 g/cm³", "Neighbours: Li has 4 S at 2.44 Å [LiS₄ tetrahedron]. S has 8 Li at 2.44 Å [SLi₈ cube]. The shortest Li–Li distance is 2.82 Å.", "Formation energy: −1.550 eV per atom, from bcc Li (space group Im-3m) and orthorhombic S₈ (space group Fddd).", "Magnetism: no moments survive from a start with parallel spins.", "Band gap (r²SCAN+D3): 3.85 eV, indirect, from Γ to X. The least direct gap is 5.13 eV, at Γ."]}, "run_times": {"this_calculation": ["r²SCAN+D3 single point, 2 runs (3 atoms): 4 s (6×6×6 k-mesh, spin-polarised) and 4 s (1,024 k-points) on 4 vCPUs (Intel Xeon).", "r²SCAN+D3 relaxation (3 atoms, 6×6×6 k-mesh, 4 steps): 4 s on 4 vCPUs (Intel Xeon).", "r²SCAN+D3 single point with band energies, 3 runs (3 atoms, 6×6×6 k-mesh): from 4 s (bands at 11 k-points) to 5 s (bands at 6 k-points) on 4 vCPUs (Intel Xeon), summing to 14 s.", "s-dftd3, D3 dispersion energies at several volumes (3 atoms): 1 s on 4 vCPUs (Intel Xeon).", "Together these used 1.8 vCPU-minutes."]}}